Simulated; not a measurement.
{"formula": "Mg2SeS", "space_group": "R-3m", "property": "point defect", "of": {"defect": "N on Se's site"}, "method": {"name": "r²SCAN supercell at one k-point, searched from several starting structures in PBEsol, corrected for its size, and set against HSE06's band edges", "program": "VASP 6.6.1, with our DFT code for the band edges and the permittivity, and pydefect 0.10.1 for the correction", "known_error": "Twenty-four acceptors' levels were 0.26 eV from measured ones on average, and mostly too deep, and localised holes were up to 0.8 eV too deep; formation energies were 0.5 eV off for Schottky and Frenkel pairs, nearly all in halides, and a like calculation of neutral oxygen vacancies was 0.8 eV off."}, "notes": ["Charges from +1 to −1 were calculated, in a supercell of 48 atoms whose images lie 10.0 Å apart. There, at one mean-value k-point, away from Γ, VASP relaxed nine defect structures with PBEsol, and then, with r²SCAN, the best at each charge that the defect held. A relaxation stops, often at its first step in the second functional, once it is predicted to gain under 4 meV more in the first or 8 meV in the second, and that gain is counted. One that runs out of steps may have up to 50 meV left. The size correction (after Kumagai and Oba) uses a static permittivity of 15.9 to 16.1 by axis.", "Aligned by the mean electrostatic potential, HSE06's valence-band top lies 0.35 eV below r²SCAN's, and its conduction-band bottom 0.08 eV below r²SCAN's, whose gap is 2.62 eV with the supercell's settings. Unless it is said below, a deep level stays put while those edges move, so its depth changes by that edge's shift.", "The remaining notes are on the crystal's structure and ground state.", "The gap in r²SCAN is typically 20 to 30% too narrow, by our tests."], "caution": "Some of these results are doubtful; see the notes after them.", "values": {"host_band_gap_eV": 2.89, "stable_charges": [0, -1], "further_charges_may_be_stable": true, "transition_levels": [{"charges": "0/-1", "above_valence_band_eV": 0.14, "below_conduction_band_eV": 2.75}], "formation_energy_with_fermi_level_at_valence_band_top_eV": {"0": 2.23, "-1": 2.37}, "formation_energy_with_fermi_level_in_mid_gap_eV": 0.92, "growth_for_these_energies": {"favours_the_defect": "most", "chemical_potentials_from_elements_at_0_K_eV": {"N": -1.03, "Se": -2.1}, "in_equilibrium_with": ["the phases into which the crystal would decompose, in its place", "N₂ gas at 1000 K and 1 bar", "solid MgSe from the Materials Project", "solid Mg₃N₂ from the Materials Project"]}, "unpaired_electrons": {"0": 1, "-1": 0}}, "structure": {"cell": {"a": 3.775, "c": 18.497}, "sites": [["Mg", "6c", 0, 0, 0.2469], ["Se", "3a", 0, 0, 0], ["S", "3b", 0, 0, 0.5]], "relaxed_in": "r²SCAN", "starting_structure": "a calculated one from the Alexandria database"}, "ground_state": {"method": "r²SCAN", "program": "our DFT code", "energy_above_hull_meV_per_atom": 19, "magnetic_order": "none"}, "notes_on_the_results": {"notes": ["At the level (0/−1) the hole is localised on a pair of Se that were 3.73 Å apart, though it is at the point of spreading. Its energy is taken from the orbital that it empties, in the distorted cell with that orbital filled, since r²SCAN would spread it out, and moves with the valence-band top from r²SCAN to HSE06. It isn't known whether the defect can turn positive, since no starting structure put a second hole into the first one's distortion.", "At a charge of −1, it has 6 Mg at 2.21 to 2.24 Å, where Se had 6 Mg at 2.70 Å. At a charge of 0 the defect has the localised hole. It is shared by two Se, which close from 3.73 to 3.36 Å and hold 35% and 33% of its orbital.", "These energies put the crystal 19 meV per atom above its competing phases of other formulas, which is within the functional's error, so it is taken as level with them, which narrows the chemical potentials' range or fixes them.", "These further numbers aren't settled. The distortion that traps the hole costs 0.83 eV, so that its light would peak at 1.92 eV.", "With the Fermi level at the valence-band top, the formation energy is 3.41 eV at a charge of +1. By these runs that charge is never stable, and in a larger cell the defect may not keep it.", "N₂ is taken as no richer than at 1000 K and 1 bar, and all else is at 0 K. With the Fermi level less than 0.52 eV below the conduction-band bottom its energy is below zero, so it would form until it had pushed the Fermi level back.", "Only the nearest neighbours are listed, so longer bonds may be left out. HSE06 often makes so wide a gap too narrow, by a few tenths of an eV or, in the widest, by over 2 eV, so levels may lie further from one edge or both than is given, and one just inside the true gap may be missed. The edges' error also passes into the formation energies of charged states, and of those with a shallow or localised carrier."]}, "run_times": {"this_property": ["Our DFT code, r²SCAN single point (4 atoms, 108 k-points): 4 s on 4 vCPUs (Intel Xeon).", "Our DFT code, HSE06 single point (4 atoms, 108 k-points): 10 s on 16 vCPUs (Intel Xeon).", "Our DFT code, r²SCAN single point with band energies (4 atoms, 256 k-points, bands at 4 k-points): 6 s on 4 vCPUs (Intel Xeon).", "Our DFT code, r²SCAN DFPT Γ-point phonons, permittivity and Born charges with their ground state (4 atoms, 108 k-points, further k-points of its own for the field's response): 18 s on 4 vCPUs (AMD EPYC).", "pydefect, finite-size charge corrections, 15 runs: 2 to 3 s each on 4 vCPUs (AMD EPYC), summing to 39 s.", "Its runs, timed or not, include those on the perfect crystal, and any on an element, but not those behind its hull of competing phases."]}}